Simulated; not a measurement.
{"formula": "Ti2NiCu", "space_group": "Pmm2", "property": "relaxed structure and formation energy", "method": {"name": "r²SCAN", "program": "dft", "known_error": "On magnetic metals in our tests, it missed measured formation enthalpies by 0.08 eV per atom and volumes by 2% on average. Its competing phases and elements may have used any of our builds. Put on one zero, their energies agreed within 0.13 meV per atom in nine of ten, but about one magnetic run in fifty ended in another state."}, "notes": ["The hull is built from a list of measured and predicted phases of these elements, in the same method. Most of those were relaxed by a learned potential and then loosely by DFT, which in a few left the potential's cell as it was.", "In our tests the cohesive energies of 22 transition metals missed by 0.4 eV per atom on average, and a compound carries its elements' errors in proportion.", "The states at the Fermi level are averaged over about 0.1 eV.", "A label such as Ti1 counts that element's sites, in the structure's order.", "The formation energy is relative to ω-Ti (lower in r²SCAN than its usual form), ferromagnetic fcc Ni and fcc Cu.", "The relaxed crystal is itself among the listed phases, one from the Materials Project."], "caution": "Some of these results are doubtful; see the notes after them.", "structure": {"cell": {"a": 2.738, "b": 4.306, "c": 4.636}, "sites": [["Ti", "1a", 0, 0, 0], ["Ti", "1b", 0, 0.5, 0.4221], ["Ni", "1c", 0.5, 0, 0.5337], ["Cu", "1d", 0.5, 0.5, 0.8889]], "relaxed_in": "r²SCAN", "before_relaxation": {"source": "a calculated one from the Materials Project", "space_group": "Pmm2", "cell": {"a": 2.874, "b": 4.251, "c": 4.523}, "sites": [["Ti", "1a", 0, 0, 0], ["Ti", "1b", 0, 0.5, 0.4417], ["Ni", "1c", 0.5, 0, 0.5315], ["Cu", "1d", 0.5, 0.5, 0.911]]}}, "values": {"formation_energy_eV_per_atom": -0.221, "energy_above_hull_meV_per_atom": 50, "cohesive_energy_eV_per_atom": 4.7, "band_gap_eV": 0.0, "states_at_fermi_level_per_eV_per_atom": 0.54, "unenhanced_sommerfeld_coefficient_mJ_per_K2_per_mol_of_atoms": 1.26, "density_g_per_cm3": 6.62, "volume_Å3_per_atom": 13.66, "magnetic_order": "antiferromagnetic", "kind_of_order_is_decided_in_this_method": false, "net_moment_μB_per_formula_unit": 0.0, "dimensions_of_bonding": 3, "is_polar": true, "nearest_neighbours_Å": {"Ti–Cu": 2.56, "Ti–Ni": 2.56}, "neighbours": {"Ti1": "4 Ni (2 at 2.56 and 2 at 2.83 Å), 4 Cu at 2.60 Å and 4 Ti (2 at 2.74 and 2 at 2.91 Å) [anticuboctahedron]", "Ti2": "4 Cu (2 at 2.56 and 2 at 2.83 Å), 4 Ni at 2.60 Å and 4 Ti (2 at 2.74 and 2 at 2.91 Å) [anticuboctahedron]", "Ni": "8 Ti (2 at 2.56, 4 at 2.60 and 2 at 2.83 Å), 2 Cu at 2.71 Å and 2 Ni at 2.74 Å [anticuboctahedron]", "Cu": "8 Ti (2 at 2.56, 4 at 2.60 and 2 at 2.83 Å), 2 Ni at 2.71 Å and 2 Cu at 2.74 Å [anticuboctahedron]"}, "lowest_mixture_of_other_formulas": [{"formula": "TiCu", "space_group": "P4/nmm", "share_of_atoms": 0.5, "formation_energy_eV_per_atom": -0.143, "structure_is_from": "the Materials Project"}, {"formula": "TiNi", "space_group": "Cmcm", "share_of_atoms": 0.5, "formation_energy_eV_per_atom": -0.4, "structure_is_from": "the Materials Project"}], "energy_above_that_mixture_meV_per_atom": 50}, "notes_on_the_results": {"notes": ["DFT reaches this structure both by itself and after a learned potential has taken the relaxation's first steps. No distortion of lower symmetry was looked for, except any that an order of spins or orbitals brings, so the crystal may be unstable against one.", "Learned potentials relaxed some other structures of this formula and put them higher, and DFT didn't calculate them, so one may still be lower. The nearest is in space group P4/mmm, and is estimated to lie about 25 meV per atom higher.", "The magnetic order is undecided, since the lowest states are too close to rank with confidence. DFT often gives a metal weak moments that the real one lacks, so this one's may not be real."]}, "run_times": {"relaxation_and_ground_state": ["The learned potential PET-OMat, first guess at the structure, which DFT may not use (4 atoms): 12 s on 4 vCPUs (AMD EPYC).", "r²SCAN single point, 16 runs: from 6 s (4 atoms, 168 k-points, spin-polarised) to 36 s (8 atoms, 420 k-points, spin-polarised, light settings) on 4 vCPUs, summing to 5.2 min.", "r²SCAN single point, 3 runs (8 atoms, spin-polarised): from 10 s (400 k-points, light settings) to 22 s (1,870 k-points) on 16 vCPUs (AMD EPYC), summing to 47 s.", "r²SCAN relaxation, 2 runs (4 atoms, spin-polarised): 22 s (672 k-points, 7 steps) and 24 s (240 k-points, 6 steps) on 4 vCPUs.", "r²SCAN relaxation, 2 runs (spin-polarised): 12 s (8 atoms, 360 k-points, 6 steps) and 27 s (4 atoms, 3,740 k-points, 5 steps) on 16 vCPUs (AMD EPYC).", "r²SCAN single point, 6 runs (8 atoms, spin-polarised, light settings): from 71 s (420 k-points) to 4.3 min (448 k-points) on 4 vCPUs, summing to 14 min.", "r²SCAN single point (8 atoms, 8×8×8 k-mesh, spin-polarised, light settings): 50 s on 16 vCPUs (AMD EPYC).", "r²SCAN single point with band energies (8 atoms, 1,870 k-points, bands at 342 k-points, spin-polarised): 37 s on 16 vCPUs (AMD EPYC).", "Together these used 2.1 vCPU-hours."]}}